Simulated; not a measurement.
{"formula": "Sc3SiN", "space_group": "Cmcm", "property": "a calculation that gave no result", "of": {"calculation": "magnetocrystalline anisotropy", "settings": {"functional": "r2SCAN", "self-consistent": false}}, "method": {"name": "magnetocrystalline anisotropy, for the crystal as relaxed in r²SCAN", "program": "dft"}, "caution": "The crystal's structure or ground state is in some doubt; see the notes after the results.", "structure": {"cell": {"a": 3.347, "b": 11.361, "c": 8.646}, "sites": [["Sc", "4c", 0, 0.0482, 0.25], ["Sc", "8f", 0, 0.3739, 0.0467], ["Si", "4c", 0, 0.7453, 0.25], ["N", "4a", 0, 0, 0]], "relaxed_in": "r²SCAN", "starting_structure": "a calculated one from the Alexandria database"}, "ground_state": {"method": "r²SCAN", "program": "dft", "energy_above_hull_meV_per_atom": 72, "magnetic_order": "ferromagnetic", "kind_of_order_is_decided_in_this_method": false}, "notes_on_the_results": {"notes": ["The anisotropy is not settled, since the spins' response to spin–orbit coupling could not be solved.", "The remaining notes are on the crystal's structure and ground state.", "The magnetic order is undecided, since the lowest states are too close to rank with confidence. DFT often gives a metal weak moments that the real one lacks, so this one's may not be real."]}, "run_times": {"this_calculation": ["r²SCAN single point with force-theorem magnetic anisotropy, stopped by an error (10 atoms, 324 k-points, spin-polarised): 26 s on 16 vCPUs (AMD EPYC)."]}}